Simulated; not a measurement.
{"formula": "MgSiAsP", "space_group": "I2_12_12_1", "property": "quasiparticle band gap", "method": {"name": "G₀W₀ from r²SCAN, without phonons or spin–orbit coupling, but for the values that name the coupling", "program": "dft", "known_error": "In our tests on 44 semiconductors without heavy atoms, none an oxide, G₀W₀ from r²SCAN missed the measured band gap by 0.15 eV on average, and was more often too wide."}, "notes": ["For the gap with spin–orbit coupling, each band edge is moved as the coupling moves it in r²SCAN.", "The DFT code gives the quasiparticle levels, and our own scripts extrapolate them in plane waves and k-points and interpolate them onto a denser mesh of k-points."], "caution": "Some of these results are doubtful; see the notes after them.", "values": {"band_gap_eV": 2.24, "gap_type": "direct", "valence_top_at": "Γ", "conduction_bottom_at": "Γ", "least_direct_gap_eV": 2.24, "numerical_error_eV": 0.08, "quasiparticle_weight_at_valence_top": 0.77, "quasiparticle_weight_at_conduction_bottom": 0.79, "gap_between_the_same_states_in_r²SCAN_eV": 1.56, "gap_between_the_same_states_with_bare_exchange_eV": 6.7, "band_gap_with_spin_orbit_eV": 2.22, "least_direct_gap_with_spin_orbit_eV": 2.22}, "structure": {"cell": {"a": 5.78, "b": 5.853, "c": 10.44}, "sites": [["Mg", "4c", 0, 0.25, 0.1172], ["Si", "4c", 0, 0.25, 0.621], ["As", "4a", 0.2838, 0, 0.25], ["P", "4b", 0.25, 0.5452, 0]], "relaxed_in": "r²SCAN", "starting_structure": "a calculated one, made by putting other elements into a structure from the Materials Project or the Crystallography Open Database and relaxing it with the learned potential PET-OMat"}, "ground_state": {"method": "r²SCAN", "program": "dft", "energy_above_hull_meV_per_atom": 5, "band_gap_eV": 1.56, "magnetic_order": "none"}, "notes_on_the_results": {"notes": ["Those differ slightly, which adds to the error of any difference between the runs, and can by itself fail a check.", "On 32 k-points, with the screening and the empty bands cut off at 100 eV, G₀W₀'s gap is an unconverged 1.95 eV. Extrapolating the mesh, from 16 and 32 points, changes that by +0.07 eV. Extrapolating the basis, by runs with harder PAW files and cutoffs of up to 260 eV on a coarser mesh, and by a remainder that is fitted to higher cutoffs in small cells, changes it by +0.22 eV. The numerical error is about ±0.08 eV, mostly from the k-mesh.", "Spin–orbit coupling changes r²SCAN's gap by under 0.02 eV."]}, "run_times": {"this_property": ["G₀W₀@r²SCAN quasiparticle energies with their ground state, 3 runs (8 atoms, 435 bands, 100 eV screening cutoff): from 9 s (4 k-points) to 36 s (32 k-points) on 4 vCPUs (AMD EPYC), summing to 64 s.", "G₀W₀@r²SCAN quasiparticle energies with their ground state, 3 runs (8 atoms, 4 k-points): from 48 s (465 bands, 105 eV screening cutoff) to 7.9 min (1,715 bands, 260 eV screening cutoff) on 4 vCPUs (AMD EPYC), summing to 11 min.", "r²SCAN single point with band energies (8 atoms, 72 k-points, bands at 9 k-points): 7 s on 4 vCPUs (Intel Xeon).", "r²SCAN+SOC single point with band energies (8 atoms, 72 k-points, with a search for the band edges over many further k-points): 11 s on 16 vCPUs (AMD EPYC).", "Together these used 51 vCPU-minutes."]}}